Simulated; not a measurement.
{"formula": "AgCuZnGeTe4", "space_group": "I-4", "property": "lattice thermal conductivity", "of": {"temperature_K": 600}, "method": {"name": "the phonons' Boltzmann equation with three-phonon, four-phonon and isotope scattering but none by electrons, and wave-like tunnelling between branches, on forces from r²SCAN+rVV10", "program": "The DFT code, phono3py 4.13 and FourPhonon 1.3, with our own scripts for the force constants", "known_error": "In our tests near 300 K, some in PBEsol, crystals that were too anharmonic for this method or had imaginary modes came out at 0.3 to 4 times the measured value."}, "notes": ["Ag and Cu are ordered here on sites with like surroundings, over which a real sample may mix them at random. The conductivity is the ordered model's. Scattering by disorder is left out, so the disordered alloy's may be several times lower, above all where it mixes unlike masses.", "The supercells' electrons are smeared by 0.2 eV, which weakens any anomaly that comes from the Fermi surface.", "Wavevectors q are in the reciprocal axes of the conventional cell.", "The values leave out spin–orbit coupling.", "The remaining notes are on the crystal's structure and ground state.", "r²SCAN+rVV10 puts Cu's and Ag's filled d levels too high, so such a compound's gap is typically 0.6 to 1.1 eV too narrow, and can close."], "caution": "Some of these results are doubtful; see the notes after them.", "values": {"conductivity_W_per_m_K": null}, "structure": {"cell": {"a": 6.098, "c": 12.204}, "sites": [["Ag", "2a", 0, 0, 0], ["Cu", "2b", 0, 0, 0.5], ["Zn", "2c", 0, 0.5, 0.25], ["Ge", "2d", 0, 0.5, 0.75], ["Te", "8g", 0.2345, 0.2393, 0.6236]], "relaxed_in": "r²SCAN+rVV10", "starting_structure": "a calculated one from the Open Quantum Materials Database"}, "ground_state": {"method": "r²SCAN+rVV10", "program": "dft", "energy_above_hull_meV_per_atom": 25, "magnetic_order": "none"}, "notes_on_the_results": {"notes": ["The conductivity isn't settled, since in displacements as large as thermal motion's at 600 K the cubic forces are 32.3% of the harmonic ones, and we trust force constants of the lattice at rest only up to 30%. Its phonons' widths are on average 5.7% of their frequencies. The fitted force constants give no imaginary phonon.", "The solution itself came to 1.46 W/(m K), as a mean over directions. That and the figures below may be far off, and count as no values. In our tests, crystals that were too anharmonic mostly came out at 0.4 to 0.9 times their measured conductivities, but CuI at 4 times. The force constants were fitted to the forces in 178 randomly displaced supercells, without the long-range forces of Born charges, which need a gap.", "By direction, the solution came to 1.55 W/(m K) in the plane of a and b, and 1.29 along c.", "In r²SCAN+rVV10 the crystal has no gap, or one of under 0.1 eV. Heat that electrons carry, which is most of a good metal's, is left out, and so is their scattering of phonons. In our test, InAs, InSb and black phosphorus, whose calculated gaps are under 0.1 eV, came within 13% of their measured conductivities. Cu, TiC and θ-TaN came within 15% of the lattice's part in published calculations that have that scattering, but W was 4 times as high. Al was about 2 to 3.5 times as high as published even without it. TiN, HfN, TaC and NbC, which were checked for their high values, were 4 to 9 times as high as published lattice parts.", "The heat capacity is 1.45 MJ/(m³ K). In displacements as large as classical thermal motion's, the cubic forces are 32% of the harmonic ones. The strongest bonds set that figure, which says little of a loosely held atom. Over all the modes, most of which carry little heat, the phonons' widths are on average 5.7% of their frequencies, and would be 2.8% without four-phonon scattering. Four-phonon collisions make 29% of the scattering of those that carry the heat.", "Half of the heat is carried by phonons below 26 cm⁻¹, and nine tenths below 78, in a spectrum that reaches 226 and whose widest gap runs from 186 to 204. Half is carried by free paths of over 38 nm, in modes that hold 0.56% of the heat capacity. Half is carried by phonons that are faster than 1.8 km/s, and half by those that live longer than 19 ps. These medians follow whichever modes still carry the heat, so more scattering can raise them.", "By frequency, in steps of 10 cm⁻¹ from zero, the shares of the heat are 2, 35, 22, 11, 6, 6, 5, 4, 3 and 2%, with 4% above 100. By branch, counted from the lowest at each wavevector, the first 6 carry 25, 25, 22, 3, 4 and 4%, and the other 18 together 18%.", "These are the 8 modes with the largest shares of the heat on this mesh of 1,210 wavevectors, each with its number of equivalent wavevectors, its frequency, speed and lifetime, and their joint share: branch 3 at q = (1/11, 0, 0), ×4, 17 cm⁻¹, 3.4 km/s, 67 ps, 6.2%; branch 3 at q = (1/11, 0, 1/5), ×8, 27 cm⁻¹, 3.5 km/s, 24 ps, 4.2%; branch 3 at q = (0, 0, 1/5), ×2, 19 cm⁻¹, 3.4 km/s, 76 ps, 3.9%; branch 2 at q = (1/11, 0, 0), ×4, 11 cm⁻¹, 2.0 km/s, 120 ps, 3.8%; branch 1 at q = (1/11, 0, 0), ×4, 10 cm⁻¹, 2.0 km/s, 77 ps, 2.4%; branch 3 at q = (1/11, 1/11, 0), ×4, 26 cm⁻¹, 3.5 km/s, 28 ps, 2.3%; branch 2 at q = (1/11, 0, 1/5), ×8, 15 cm⁻¹, 1.9 km/s, 41 ps, 2.3%; branch 2 at q = (1/11, 1/11, 0), ×4, 15 cm⁻¹, 2.1 km/s, 68 ps, 2.0%. The modes nearest Γ also stand for the longer waves that the mesh misses, so their shares, and those of the lowest frequencies, depend on the mesh. The four-phonon rates are sampled at random, so the lifetime and share of a mode that is scattered mostly that way can be far off.", "It would be 42% higher without four-phonon scattering, the same with one isotope of each element, and 1% lower by relaxation times, which treat every collision as resisting the flow. Tunnelling between modes gives 9% of it, or 0.13 W/(m K), which is left out of the shares of the heat above. Our own correction for the longest sound waves, which phono3py's mesh samples poorly, gives 14% of the conductivity. In grains of 100 nm, whose walls scatter every phonon, it is 1.01 W/(m K), or 69% as much. Of the heat in those grains, tunnelling aside, half is carried below 33 cm⁻¹ and nine tenths below 86, and the lowest three branches carry 58%. With the bulk crystal's tunnelling, the conductivity within such a grain is 1.09 W/(m K) along a, 1.09 along b and 0.84 along c. Tunnelling isn't calculated again for the mean values without four-phonon scattering, with one isotope of each element and in grains, but is held at 0.13 W/(m K).", "By the fitted force constants, the lowest optical mode at Γ is 40 cm⁻¹, moving the atoms mostly perpendicular to c, with 50% of its kinetic energy on Te, 27% on Ag and 13% on Zn; and the lowest mode of the waves that double the cell, at q = (1/2, 1/2, 0), is 29 cm⁻¹, moving the atoms mostly perpendicular to c, with 50% of its kinetic energy on Te, 38% on Ag and 12% on Cu. Under 40 cm⁻¹ the fit can be off by tens of cm⁻¹, and can hide a weak instability.", "At 600 K its phonons are strongly damped. Heat then also shifts their frequencies, which is left out, and can change the value by a third or more.", "A separate calculation of its harmonic spectrum, by frozen waves, found no imaginary mode at its own wavevectors."]}, "run_times": {"this_property": ["Drawing of randomly displaced supercells: 1 s on 4 vCPUs (AMD EPYC).", "r²SCAN+rVV10 single point, 182 runs: from 17 s (32 atoms, 16 k-points) to 80 s (40 atoms, 60 k-points) on 16 vCPUs (AMD EPYC), summing to 98 min.", "phono3py and FourPhonon, phonon Boltzmann transport with three-phonon scattering and randomly sampled four-phonon processes, after a fit of force constants to given forces (8 atoms, 1,210 three-phonon q-points): 4.0 min on 16 vCPUs (AMD EPYC).", "Together these used 27 vCPU-hours."]}}